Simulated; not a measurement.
{"formula": "CeMg", "space_group": "P4/mmm", "property": "optical response and colour of a metal", "method": {"name": "r²SCAN", "program": "dft", "known_error": "In our tests on 21 metals, its reflectance near 633 nm missed the measured one by 4 percentage points in the median, but by 19 to 28 in copper, TiN and AuAl₂, and in an earlier test by 38 in VN."}, "notes": ["The spectrum is that of independent particles, without local fields or spin–orbit coupling. The free electrons' damping isn't calculated, but taken as 0.1 eV. The transitions between bands are smeared by 0.1 eV, and their lifetimes, which would smooth peaks and dips, are left out.", "A reflectance is a flat surface's at normal incidence, and the colour is that of its mirror reflection in daylight. They and ε are means over polarisations. The film is free-standing and has that mean ε, and the sunlight is AM1.5G. The sphere is far smaller than the wavelength, and a value for a range is a mean over photon energy. The dip is the lowest clear local minimum from 390 to 750 nm, and its place is only rough.", "These are the figures of the magnetic order that is given, and can change much with that order. The plasma energy and colour can be far off if the moments are false. Correlation, which makes the electrons of a narrow f band heavier, is left out, so the real plasma energies are probably lower. r²SCAN misplaces the f levels of Ce, so the transitions from or to them are unreliable.", "The lowest plasmon is taken as the first energy at which ε₁ rises through zero with an ε₂ under 2, or under 5 if that zero is sharp. The strongest peak of energy loss can lie far higher. Over 8 eV ε₁ often grazes zero, so the plasmon can be many eV wide, and another zero could have counted. Its energy hasn't been tested against measurement.", "The remaining notes are on the crystal's structure and ground state.", "r²SCAN leaves the 4f electron of trivalent Ce at the Fermi level, which can make an insulator a metal. A partly filled 4f shell has several states in r²SCAN, and a calculation can end in one that is up to 0.1 eV per atom above the lowest.", "r²SCAN can give a metal moments that are too large, or that the real one lacks, and can choose the wrong order."], "caution": "The crystal's structure or ground state is in some doubt; see the notes after the results.", "values": {"unscreened_plasma_energy_of_free_electrons_eV": 2.83, "least_unscreened_plasma_energy_over_polarisations_eV": 2.74, "polarisation_of_plasmon_and_onset": "none, as they are those of the mean ε", "lowest_plasmon_eV": 10.85, "interband_onset_eV": null, "reflectance_percent": {"450 nm": 54, "550 nm": 57, "633 nm": 55, "650 nm": 56}, "permittivity_at_633_nm": {"ε1": -3.2, "ε2": 16}, "dip_in_reflectance": {"wavelength_nm": 500, "reflectance_percent": 51}, "interband_ε2": {"0.5 eV": 39, "0.75 eV": 43, "1 eV": 41, "1.25 eV": 34, "1.5 eV": 24, "2 eV": 16, "3 eV": 10, "5 eV": 4.3}, "plasmonic_quality_−ε1/ε2_at_633_nm": 0.2, "colour_CIELAB": {"L*": 79, "a*": 0, "b*": 2, "C*": 2}, "sunlight_absorbed_by_an_opaque_piece_percent": 41, "daylight_through_a_10_nm_film_percent": 29, "width_of_hyperbolic_range_eV": 0.0, "absorption_of_a_small_sphere_in_water_um2_per_um3": {"400 to 700 nm": 20, "700 to 1350 nm": 5.3}, "mean_interband_ε2_from_800_to_2500_nm": 36}, "structure": {"cell": {"a": 3.826, "c": 4.101}, "sites": [["Ce", "1a", 0, 0, 0], ["Mg", "1d", 0.5, 0.5, 0.5]], "relaxed_in": "r²SCAN", "starting_structure": "a calculated one from the Materials Project"}, "ground_state": {"method": "r²SCAN", "program": "dft", "energy_above_hull_meV_per_atom": 44, "magnetic_order": "antiferromagnetic"}, "notes_on_the_results": {"notes": ["The free electrons' plasma energy is 2.83 eV (2.7 across c and 3.0 along c). The mean ε₁ first rises through zero at 0.51 eV, but with an ε₂ of 45 that is too damped to count as a plasmon. The lowest zero that is sharp, or has little loss, is the plasmon at 10.85 eV.", "Up to 8 eV, the mean ε₂ of the transitions between bands has a local peak of 5.2 at 5.5 eV. It is already over 1 at 0.3 eV, the lowest energy that is looked at, so no onset is given. A clear window, in which it stays under 1 just above the plasmon, is looked for only where the plasmon lies under 5 eV.", "Between 0.5 and 5 eV, a small sphere of it in water absorbs with its most prominent peak at 4.36 eV, where its cross-section for each volume is 141 μm² per μm³ and ε is −2.9 + 3.1i for the polarisation that absorbs most. The sphere's plasmon needs ε₁ near −3.5 and a small ε₂.", "From 5.13 eV to 5.36 eV, ε₁ is negative for one polarisation and positive for another, and that is the widest of several such stretches. But to count as hyperbolic it has to be larger in size than ε₂ in both, and no such range is 0.05 eV wide. Within that stretch it comes nearest at 5.28 eV, where ε is −0.85 + 4.6i across c and 0.15 + 4.7i along c.", "The remaining notes are on the crystal's structure and ground state.", "The crystal's relaxation began in space group Pm-3m with 2 atoms in the primitive cell, and didn't keep that symmetry.", "Another structure of this formula, one from the Materials Project in space group C2/m, lies 7 meV per atom below the crystal."]}, "run_times": {"this_property": ["r²SCAN single point with independent-particle optics (4 atoms, 1,728 k-points, 58 empty bands, spin-polarised): 13 min on 4 vCPUs (AMD EPYC)."]}}